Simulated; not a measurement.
{"material": "Mo(110) on LaScO₃(001) (orthorhombic perovskite structure)", "family": "metal films on oxides and halides", "design": {"metal": "Mo(110)", "substrate": "LaScO3(001)"}, "interface": "Mo(110) on LaScO₃(001) (orthorhombic perovskite structure)", "metal_structure": "bcc", "model": "A clean film on a clean face, at 0 K. It is strained to a common cell with at least six of its atoms to a layer, and never to a smaller one or a multiple of that, even where the two lattices match, so it usually meets the face at many different sites. The work of adhesion is the work to part them, or twice the metal's surface energy if that is less. The contact angle follows from it by the Young–Dupré equation.", "method": "r²SCAN+rVV10 with PAW at 450 eV, in the DFT code. The learned potential PET-MAD searched for the face's reconstruction and the film's placing, and DFT relaxed the lowest that it found, with the ceramic's lower half held and the film's outer layers rigid. There is no dipole correction. Each material's crystal and surface energy, and an insulator's band edges, were calculated once beforehand, and aren't among this design's timed runs.", "check_against_measurements": {"summary": "The work of adhesion was compared with published wetting, mostly read at second hand (Harding 1970, Ogino 1973, Li 1992, Gladkikh 2015, and others). Nearly all is of liquid drops, whose works were divided by 0.78, the median ratio of the liquids' measured tensions to the calculated surface energies. On 46 pairs, changes were 0.73 J/m² off, against 0.84 for predicting none, but changes of substrate alone were no better than predicting none, and Fe, Co and Ni on silica came out about 1 J/m² too low. So the least change is supported only for a change of metal. A single contact angle, fitted to all pairs, does better, at 0.60. Pairs that reacted in the laboratory were left out, though some are allowed here, such as Ti on MgO. The angle was not scored, and the height and the barrier are unchecked. Three pairs that were found later, on Y₂O₃ and BaTiO₃, were missed by 0.4 to 0.6 J/m², and leave those figures nearly as they are. Only 16 of the listed crystals were compared, so the rest are unchecked, as are films of Sb, Bi and compounds.", "properties": {"work of adhesion": {"bar": "missed, with an error in a change of 0.73 J/m² where at most 0.45 was allowed, and 73% of signs right where 80% were needed", "least_change_taken_as_resolved": "0.8 J/m²"}}, "failed": {"a work of adhesion's change between two substrates": "an error in a change of 0.68 J/m², against a bar of 0.45 and 0.60 for predicting no change"}}, "work_of_adhesion_J_per_m2": 1.96, "work_to_part_J_per_m2": 1.96, "work_to_part_before_sides_relax_J_per_m2": 2.94, "work_to_part_by_PET_MAD_J_per_m2": 1.48, "contact_angle_degrees": 115, "metal_surface_energy_J_per_m2": 3.37, "ceramic_surface_energy_mean_of_both_faces_J_per_m2": 1.52, "first_layer_above_highest_ceramic_atom_angstrom": 1.57, "first_layer_to_nearest_ceramic_atom": {"Mo–O": {"least_angstrom": 2.04, "mean_angstrom": 2.54}, "Mo–La": {"least_angstrom": 3.09, "mean_angstrom": 3.52}, "Mo–Sc": {"least_angstrom": 2.9, "mean_angstrom": 3.45}}, "in_the_top_angstrom_of_a_cell_of_the_bare_face": "3 O, 2 La and 2 Sc", "area_angstrom2": 93.2, "film_principal_strains": [0.0659, -0.0371], "angle_as_laid_between_film_shortest_in_plane_bond_and_face_shortest_repeat_degrees": 40.0, "k_mesh": [3, 3, 1], "electron_barrier_with_HSE06_edges_eV": 1.83, "ceramic_HSE06_gap_on_its_mesh_eV": 5.86, "barrier_range_over_the_middle_atoms_eV": 0.45, "barrier_definition": "The bulk's HSE06 conduction edge, lined up on the electrostatic potential at the slab's middle atoms, less the slab's r²SCAN+rVV10 Fermi level. The range is the span of those atoms' line-ups. That span is between single sites of a thin, relaxed slab, and isn't the mean's error. In 173 test designs the innermost atoms alone moved the mean by at most about 0.25 eV.", "bulk_HSE06_and_r2SCAN_edges_seconds_on_16_CPUs": 309, "crystals": ["LaScO₃ is indexed in Pnma, with a = 5.776 Å, b = 8.071 Å, c = 5.665 Å, as DFT relaxed it. It started from the Crystallography Open Database's entry 1532823, which PET-MAD relaxed first."], "structure_relaxed_by_PET_MAD": {"cell_angstrom": [[5.776, 8.071, 0.0], [-5.776, 8.071, 0.0], [0.0, 0.0, 29.804]], "elements": ["O", "O", "O", "O", "O", "O", "La", "La", "Sc", "Sc", "Sc", "Sc", "La", "La", "O", "O", "O", "O", "O", "O", "O", "O", "O", "O", "O", "O", "La", "La", "Sc", "Sc", "Sc", "Sc", "La", "La", "O", "O", "O", "O", "O", "O", "O", "O", "O", "O", "O", "O", "La", "La", "Sc", "Sc", "Sc", "Sc", "La", "La", "O", "O", "O", "O", "O", "O", "O", "O", "O", "O", "O", "O", "La", "La", "Sc", "Sc", "Sc", "Sc", "La", "La", "O", "O", "O", "O", "O", "O", "Mo", "Mo", "Mo", "Mo", "Mo", "Mo", "Mo", "Mo", "Mo", "Mo", "Mo", "Mo", "Mo", "Mo", "Mo", "Mo", "Mo", "Mo", "Mo", "Mo", "Mo", "Mo", "Mo", "Mo", "Mo", "Mo", "Mo", "Mo", "Mo", "Mo", "Mo", "Mo", "Mo", "Mo", "Mo", "Mo", "Mo", "Mo", "Mo", "Mo", "Mo", "Mo", "Mo", "Mo", "Mo", "Mo", "Mo", "Mo", "Mo", "Mo", "Mo", "Mo"], "positions_angstrom": [[-2.062, 12.186, 5.5], [-2.062, 4.114, 5.5], [3.713, 8.003, 5.502], [-2.063, 8.003, 5.502], [0.271, 10.094, 5.806], [0.271, 2.022, 5.806], [2.697, 6.058, 6.321], [-3.078, 6.058, 6.321], [5.529, 8.155, 6.372], [-0.246, 8.155, 6.372], [-0.246, 3.96, 6.371], [-0.246, 12.032, 6.371], [-3.091, 10.094, 6.149], [2.684, 10.094, 6.149], [0.149, 6.058, 6.53], [0.149, 14.13, 6.53], [1.631, 3.757, 7.514], [1.631, 11.828, 7.514], [-4.145, 8.366, 7.516], [1.63, 8.366, 7.516], [-1.11, 11.755, 8.126], [-1.11, 3.684, 8.126], [-1.109, 8.428, 8.128], [4.666, 8.428, 8.128], [3.124, 6.056, 8.607], [-2.651, 6.056, 8.607], [0.253, 2.021, 9.157], [0.253, 10.093, 9.157], [-2.899, 8.07, 9.166], [2.876, 8.07, 9.166], [2.877, 4.042, 9.165], [2.877, 12.114, 9.165], [-0.192, 14.127, 9.18], [-0.192, 6.056, 9.18], [-3.073, 10.092, 9.693], [2.703, 10.092, 9.693], [1.18, 4.453, 10.339], [1.18, 12.525, 10.339], [1.18, 7.654, 10.339], [-4.596, 7.654, 10.339], [-1.722, 12.502, 10.892], [-1.727, 4.423, 10.892], [4.05, 7.667, 10.895], [-1.721, 7.661, 10.888], [-0.215, 10.086, 11.506], [-0.198, 2.022, 11.533], [2.663, 6.025, 11.932], [-3.131, 6.053, 11.922], [5.763, 8.065, 11.998], [-0.017, 8.077, 12.011], [-0.016, 4.044, 11.993], [-0.003, 12.104, 12.029], [-2.66, 10.11, 12.066], [3.106, 10.09, 12.034], [0.215, 6.057, 12.494], [0.212, 14.126, 12.532], [1.696, 3.628, 13.224], [1.717, 11.601, 13.182], [-4.089, 8.496, 13.206], [1.649, 8.537, 13.299], [-1.227, 11.699, 13.712], [-1.208, 3.692, 13.763], [-1.199, 8.415, 13.744], [4.553, 8.492, 13.751], [3.118, 6.074, 14.29], [-2.75, 6.039, 14.294], [0.296, 2.064, 14.708], [0.139, 10.142, 14.847], [-2.89, 8.04, 14.888], [2.869, 8.054, 14.852], [2.888, 4.094, 14.957], [2.819, 12.129, 14.909], [-0.163, 14.253, 14.858], [-0.243, 5.997, 14.77], [-2.995, 10.072, 15.399], [2.643, 10.007, 15.768], [1.06, 4.419, 15.905], [0.951, 12.395, 15.654], [1.097, 7.513, 16.171], [-4.781, 8.015, 15.976], [-1.933, 12.188, 17.862], [-1.252, 14.633, 17.831], [-0.145, 17.108, 17.691], [0.652, 19.589, 17.729], [0.151, 10.32, 17.953], [1.098, 12.766, 17.618], [1.918, 15.196, 17.684], [-2.768, 9.824, 17.445], [-4.251, 14.0, 17.62], [-3.427, 16.575, 17.634], [3.367, 10.887, 17.681], [4.095, 13.441, 17.769], [-0.702, 7.877, 17.635], [-3.561, 11.828, 19.845], [-2.702, 14.376, 19.843], [-1.766, 16.842, 19.849], [-0.872, 19.291, 19.847], [-1.325, 9.969, 19.902], [-0.427, 12.494, 19.919], [0.458, 14.933, 19.852], [1.353, 17.426, 19.798], [0.013, 5.645, 19.803], [0.912, 8.097, 19.854], [1.823, 10.624, 19.871], [2.694, 13.091, 19.852], [3.539, 15.62, 19.823], [-2.0, 12.161, 22.082], [-1.111, 14.645, 22.082], [-0.223, 17.128, 22.082], [0.666, 19.612, 22.082], [0.222, 10.298, 22.082], [1.11, 12.782, 22.082], [1.999, 15.266, 22.082], [-2.888, 9.678, 22.082], [-4.221, 14.024, 22.082], [-3.333, 16.507, 22.082], [3.332, 10.919, 22.082], [4.22, 13.403, 22.082], [-0.667, 7.815, 22.082], [-3.555, 11.851, 24.304], [-2.666, 14.334, 24.304], [-1.778, 16.818, 24.304], [-0.889, 19.301, 24.304], [-1.333, 9.988, 24.304], [-0.445, 12.472, 24.304], [0.444, 14.955, 24.304], [1.332, 17.439, 24.304], [-0.0, 5.642, 24.304], [0.888, 8.126, 24.304], [1.777, 10.609, 24.304], [2.665, 13.092, 24.304], [3.554, 15.576, 24.304]]}, "structure_relaxed_by_DFT": {"cell_angstrom": [[5.776, 8.071, 0.0], [-5.776, 8.071, 0.0], [0.0, 0.0, 29.804]], "elements": ["O", "O", "O", "O", "O", "O", "La", "La", "Sc", "Sc", "Sc", "Sc", "La", "La", "O", "O", "O", "O", "O", "O", "O", "O", "O", "O", "O", "O", "La", "La", "Sc", "Sc", "Sc", "Sc", "La", "La", "O", "O", "O", "O", "O", "O", "O", "O", "O", "O", "O", "O", "La", "La", "Sc", "Sc", "Sc", "Sc", "La", "La", "O", "O", "O", "O", "O", "O", "O", "O", "O", "O", "O", "O", "La", "La", "Sc", "Sc", "Sc", "Sc", "La", "La", "O", "O", "O", "O", "O", "O", "Mo", "Mo", "Mo", "Mo", "Mo", "Mo", "Mo", "Mo", "Mo", "Mo", "Mo", "Mo", "Mo", "Mo", "Mo", "Mo", "Mo", "Mo", "Mo", "Mo", "Mo", "Mo", "Mo", "Mo", "Mo", "Mo", "Mo", "Mo", "Mo", "Mo", "Mo", "Mo", "Mo", "Mo", "Mo", "Mo", "Mo", "Mo", "Mo", "Mo", "Mo", "Mo", "Mo", "Mo", "Mo", "Mo", "Mo", "Mo", "Mo", "Mo", "Mo", "Mo"], "positions_angstrom": [[-2.062, 12.186, 5.5], [-2.062, 4.114, 5.5], [3.713, 8.003, 5.502], [-2.063, 8.003, 5.502], [0.271, 10.094, 5.806], [0.271, 2.022, 5.806], [2.697, 6.058, 6.321], [-3.078, 6.058, 6.321], [5.529, 8.155, 6.372], [-0.246, 8.155, 6.372], [-0.246, 3.96, 6.371], [-0.246, 12.032, 6.371], [-3.091, 10.094, 6.149], [2.684, 10.094, 6.149], [0.149, 6.058, 6.53], [0.149, 14.13, 6.53], [1.631, 3.757, 7.514], [1.631, 11.828, 7.514], [-4.145, 8.366, 7.516], [1.63, 8.366, 7.516], [-1.11, 11.755, 8.126], [-1.11, 3.684, 8.126], [-1.109, 8.428, 8.128], [4.666, 8.428, 8.128], [3.124, 6.056, 8.607], [-2.651, 6.056, 8.607], [0.253, 2.021, 9.157], [0.253, 10.093, 9.157], [-2.899, 8.07, 9.166], [2.876, 8.07, 9.166], [2.877, 4.042, 9.165], [2.877, 12.114, 9.165], [-0.192, 14.127, 9.18], [-0.192, 6.056, 9.18], [-3.073, 10.092, 9.693], [2.703, 10.092, 9.693], [1.18, 4.453, 10.339], [1.18, 12.525, 10.339], [1.18, 7.654, 10.339], [-4.596, 7.654, 10.339], [-1.717, 12.507, 10.869], [-1.716, 4.436, 10.86], [4.053, 7.668, 10.877], [-1.72, 7.657, 10.87], [-0.189, 10.079, 11.49], [-0.163, 2.018, 11.515], [2.666, 6.024, 11.958], [-3.128, 6.047, 11.948], [5.768, 8.062, 12.005], [-0.014, 8.065, 12.017], [-0.013, 4.046, 11.996], [-0.003, 12.1, 12.035], [-2.648, 10.098, 12.085], [3.123, 10.083, 12.052], [0.187, 6.053, 12.495], [0.185, 14.12, 12.518], [1.716, 3.65, 13.195], [1.736, 11.63, 13.146], [-4.065, 8.46, 13.185], [1.682, 8.502, 13.261], [-1.219, 11.681, 13.694], [-1.221, 3.683, 13.71], [-1.2, 8.415, 13.714], [4.56, 8.5, 13.721], [3.124, 6.074, 14.29], [-2.792, 6.028, 14.312], [0.301, 2.079, 14.71], [0.148, 10.1, 14.858], [-2.888, 8.042, 14.876], [2.874, 8.05, 14.837], [2.909, 4.085, 14.934], [2.796, 12.104, 14.883], [-0.153, 14.249, 14.868], [-0.262, 5.971, 14.807], [-2.999, 10.067, 15.352], [2.665, 10.022, 15.693], [1.071, 4.38, 15.864], [0.93, 12.363, 15.641], [1.118, 7.515, 16.118], [-4.773, 8.017, 15.946], [-1.963, 12.215, 17.835], [-1.238, 14.679, 17.786], [-0.117, 17.126, 17.678], [0.661, 19.612, 17.721], [0.135, 10.366, 17.935], [1.064, 12.775, 17.638], [1.924, 15.248, 17.688], [-2.744, 9.86, 17.42], [-4.289, 14.037, 17.633], [-3.444, 16.573, 17.645], [3.338, 10.92, 17.659], [4.07, 13.452, 17.742], [-0.695, 7.91, 17.609], [-3.578, 11.86, 19.849], [-2.7, 14.405, 19.818], [-1.785, 16.874, 19.844], [-0.891, 19.32, 19.844], [-1.345, 10.006, 19.905], [-0.435, 12.528, 19.927], [0.444, 14.964, 19.841], [1.35, 17.454, 19.795], [0.0, 5.684, 19.804], [0.9, 8.139, 19.848], [1.814, 10.64, 19.864], [2.682, 13.118, 19.851], [3.535, 15.645, 19.814], [-2.006, 12.187, 22.049], [-1.117, 14.67, 22.049], [-0.229, 17.154, 22.049], [0.66, 19.638, 22.049], [0.216, 10.324, 22.049], [1.104, 12.808, 22.049], [1.993, 15.291, 22.049], [-2.894, 9.704, 22.049], [-4.227, 14.05, 22.049], [-3.339, 16.533, 22.049], [3.326, 10.945, 22.049], [4.214, 13.429, 22.049], [-0.673, 7.841, 22.049], [-3.561, 11.877, 24.272], [-2.672, 14.36, 24.272], [-1.784, 16.844, 24.272], [-0.895, 19.327, 24.272], [-1.34, 10.014, 24.272], [-0.451, 12.498, 24.272], [0.438, 14.981, 24.272], [1.326, 17.464, 24.272], [-0.007, 5.668, 24.272], [0.882, 8.151, 24.272], [1.77, 10.635, 24.272], [2.659, 13.118, 24.272], [3.548, 15.602, 24.272]]}, "notes_on_the_results": {"warnings": ["The ceramic's highest atom, from which the height is taken, is one O that stands 0.43 Å higher than the top of the bare face. It needn't have risen alone."]}, "run_times": ["search of a film's placings with PET-MAD (132 atoms): 141 s on 16 vCPUs (AMD EPYC).", "r²SCAN+rVV10 relaxation of a slab, 5 runs (52 to 132 atoms): 30 to 667 s each on 16 vCPUs (AMD EPYC).", "r²SCAN+rVV10 levels of a slab (132 atoms): 146 s on 16 vCPUs (AMD EPYC)."]}